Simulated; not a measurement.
{"formula": "Y2IrCu", "space_group": "P2_1/m", "property": "orbital make-up of the electronic states", "method": {"name": "r²SCAN, with Löwdin's projections of the states", "program": "our DFT code", "known_error": "In our tests on 61 crystals, our DFT code and VASP agreed within 0.05 eV on a centre and 1 point on a share nine times in ten, but another choice of orbitals often changes a share by 10 to 60% of itself, and typically moves a centre by 0.1 eV, or by 0.3 for an early metal's d and 0.7 for a metal's p."}, "notes": ["Our DFT code projects the states on free atoms' orbitals, made orthogonal by Löwdin's method, and our own script averages over energy, so counts and shares are approximate.", "A shell's centre is the mean energy of the middle 80% of its filled states, over all its element's atoms, and its marks are the means around their 10% and 90% points. Its count includes its share of the bonds, so a formally empty shell has one too.", "Energies are from the Fermi level, and states are counted down to −12 eV, or −17 for Y 4d. A shell may have gaps between its marks, so its centre is a mean and needn't be a level. Weight in a distant band can pull a mark far out, and the centre too.", "Densities of states are of both spins, and are converged to about 5%, except beside narrow peaks and in dips. Those at the Fermi level are averaged over about 0.1 eV, so beside a steep edge they take in its tail.", "The rest of the states lies in shells that aren't named, such as most elements' outer s, or in no orbital, as between the atoms. Most metals' empty p shells aren't projected on, so their neighbours' counts and shares take in part of that weight.", "The d shell of Y is wide enough to take in part of the neighbours' states, so its weight in the filled states and at the Fermi level can be too high.", "These states are calculated without spin–orbit coupling, which would split Ir 5d."], "caution": "The crystal's structure or ground state is in some doubt; see the notes after the results.", "structure": {"cell": {"a": 5.594, "b": 4.244, "c": 7.728, "beta": 110.58}, "sites": [["Y", "2e", 0.2159, 0.25, 0.4372], ["Y", "2e", 0.2256, 0.25, 0.9239], ["Ir", "2e", 0.6461, 0.25, 0.2841], ["Cu", "2e", 0.6518, 0.25, 0.7887]], "relaxed_in": "r²SCAN", "starting_structure": "a calculated one from the Alexandria database"}, "values": {"filled_shells": {"Y 4d": {"electrons_per_atom": 2.0, "centre_eV": -2.34, "lower_mark_eV": -4.3, "upper_mark_eV": -0.3}, "Ir 5d": {"electrons_per_atom": 8.2, "centre_eV": -2.57, "lower_mark_eV": -3.9, "upper_mark_eV": -1.5}, "Cu 3d": {"electrons_per_atom": 9.7, "centre_eV": -3.27, "lower_mark_eV": -3.9, "upper_mark_eV": -2.1}}, "states_at_the_fermi_level_per_eV_per_atom": 0.77, "mean_states_per_eV_per_atom_in_ranges_from_the_fermi_level": {"−1.5 to 0 eV": 0.44, "−0.3 to 0 eV": 0.68, "0 to 0.3 eV": 0.67, "0 to 1.5 eV": 0.82}, "shares_at_the_fermi_level_percent": {"Y 4d": 61, "Ir 5d": 11, "Cu 3d": 3, "the rest": 25}, "states_at_the_fermi_level_per_eV_per_atom_of_its_element": {"Y 4d": 0.94, "Ir 5d": 0.33, "Cu 3d": 0.08}}, "ground_state": {"method": "r²SCAN", "program": "our DFT code", "energy_above_hull_meV_per_atom": 0, "magnetic_order": "none"}, "notes_on_the_results": {"notes": ["Within 1.5 eV of the Fermi level the density of states, per eV and atom and averaged over about 0.1 eV, is highest (1.09) at +0.95 eV. Within 1.5 eV of the Fermi level it is lowest (0.27) at −1.05 eV.", "The remaining notes are on the crystal's structure and ground state.", "Learned potentials relaxed some other structures of this formula and put them higher, and DFT didn't calculate them, so one may still be lower."]}, "run_times": {"this_property": ["Our DFT code, r²SCAN single point with density of states (8 atoms, 315 k-points, 1,872-point k-mesh for the density of states): 35 s on 16 vCPUs (AMD EPYC)."]}}